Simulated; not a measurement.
{"formula": "Y3Ag2Zn", "space_group": "P4/mmm", "property": "electric field gradients and quadrupole couplings", "method": {"name": "r²SCAN", "program": "dft", "known_error": "In our tests on 74 crystals, 83 quadrupole couplings of various elements lay typically 10% from the measured ones, and within 25% four times in five, though small ones can be far off."}, "notes": ["The gradients are for atoms at rest. Vzz is the tensor's principal value of largest size. A coupling is the size of eQVzz/h, for the isotope's tabulated quadrupole moment Q (Stone, IAEA, INDC(NDS)-0833, 2021). A site's number counts its element's sites in the structure's order."], "caution": "Some of these results are doubtful; see the notes after them.", "values": {"sites": {"Y1": {"Vzz_1e21_V_per_m2": -1.48, "asymmetry": 0.0}, "Y2": {"Vzz_1e21_V_per_m2": 0.79, "asymmetry": 0.0}, "Ag": {"Vzz_1e21_V_per_m2": -0.6, "asymmetry": 0.0}, "Zn": {"Vzz_1e21_V_per_m2": 0.41, "asymmetry": 0.0, "Vzz_axis": "along c", "isotope": "67Zn", "quadrupole_coupling_size_MHz": 1.21, "highest_NQR_line_MHz": 0.363}}}, "structure": {"cell": {"a": 3.602, "c": 10.82}, "sites": [["Y", "1a", 0, 0, 0], ["Y", "2g", 0, 0, 0.3388], ["Ag", "2h", 0.5, 0.5, 0.1712], ["Zn", "1d", 0.5, 0.5, 0.5]], "relaxed_in": "r²SCAN", "starting_structure": "a calculated one from the Alexandria database"}, "ground_state": {"method": "r²SCAN", "program": "dft", "energy_above_hull_meV_per_atom": 0, "magnetic_order": "none"}, "notes_on_the_results": {"notes": ["At Zn, a coarser mesh of k-points changes the gradient by 6%.", "At Y1, Y2 and Ag, a coarser mesh of k-points may change the gradient by up to a quarter, or by 0.04 × 10²¹ V/m² where it is small."]}, "run_times": {"this_property": ["r²SCAN single point with electric field gradients (6 atoms, 2,890 k-points): 12 s on 16 vCPUs (AMD EPYC).", "r²SCAN single point with electric field gradients (6 atoms, 1,296 k-points): 16 s on 4 vCPUs (AMD EPYC).", "Together these used 4.3 vCPU-minutes."]}}